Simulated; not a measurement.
{"formula": "Li4AlRuO6", "space_group": "C2", "property": "magnetic ground state among collinear orders", "method": {"name": "r²SCAN", "program": "dft", "known_error": "On insulators without a U in our tests, it told rightly whether a magnet has a net moment or is an antiferromagnet in 124 of 135, missed measured ordered moments by 0.4 μB on average, and gave an order to 9 of 22 that really have none. Its competing phases and elements may have used any of our builds. Put on one zero, their energies agreed within 0.13 meV per atom in nine of ten, but about one magnetic run in fifty ended in another state."}, "notes": ["The moments are spins alone, and a site's is that within a sphere whose radius is about 0.4 of its atom's shortest bond. That holds only a third to three quarters of a 4d or 5d ion's spin.", "A label such as O1 counts that element's sites, in the structure's order."], "caution": "Some of these results are doubtful; see the notes after them.", "values": {"magnetic_order": "antiferromagnetic", "kind_of_order_is_decided_in_this_method": true, "net_moment_μB_per_formula_unit": 0.0, "site_moments_μB": {"Ru": [1.59, -1.59], "O1": [0.11, -0.11], "O2": [0.12, -0.12], "O3": [0.11, -0.11]}, "list_of_orders": [{"order": "the ground state's order (spins opposed in 2/3 of the Ru–Ru pairs at 4.99 Å, none at 5.04 Å and all at 5.79 Å)", "energy_meV_per_magnetic_atom": -15.9}, {"order": "spins opposed in 2/3 of the Ru–Ru pairs at 4.99 Å, all at 5.04 Å and all at 5.79 Å", "energy_meV_per_magnetic_atom": -15.5}, {"order": "spins opposed in 2/3 of the Ru–Ru pairs at 4.99 Å, all at 5.04 Å and none at 5.79 Å", "energy_meV_per_magnetic_atom": -14.2}, {"order": "spins opposed in 2/3 of the Ru–Ru pairs at 4.99 Å, none at 5.04 Å and none at 5.79 Å", "energy_meV_per_magnetic_atom": -13.2}, {"order": "parallel spins", "energy_meV_per_magnetic_atom": 0}]}, "structure": {"cell": {"a": 4.993, "b": 8.633, "c": 5.037, "beta": 109.57}, "sites": [["Li", "2a", 0, 0, 0], ["Li", "2a", 0, 0.3192, 0], ["Li", "2a", 0, 0.6604, 0], ["Li", "2b", 0, 0.1593, 0.5], ["Al", "2b", 0, 0.8263, 0.5], ["Ru", "2b", 0, 0.4921, 0.5], ["O", "4c", 0.2204, 0.663, 0.7285], ["O", "4c", 0.2411, 0.8358, 0.2749], ["O", "4c", 0.2493, 0.98, 0.7255]], "relaxed_in": "r²SCAN", "starting_structure": "a calculated one from the Open Quantum Materials Database"}, "ground_state": {"method": "r²SCAN", "program": "dft", "energy_above_hull_meV_per_atom": 0}, "notes_on_the_results": {"notes": ["By their coarse meshes of k-points, the list's energies can be several meV off.", "Spins are opposed in 2/3 of the Ru–Ru pairs at 4.99 Å and in none at 5.04 Å. The spins form alternating (110) layers, 4.1 Å apart.", "This is the lowest state found from seven collinear starts. The list's distances and energies, per Ru, are from rougher runs with fewer k-points, on the structure relaxed from parallel spins. With the two compared states relaxed and with the full k-points, this state lies 16.0 meV per Ru below parallel spins. The list leaves out further states, from −4.5 up.", "By our own fit to the orders' energies, the Ru–Ru pairs at 4.99 Å favour opposed spins, yet this order has 1/3 of them parallel. So a non-collinear order, which this search leaves out, may be lower.", "Without a U, the gap in r²SCAN of a compound with moments on an open d shell can be several times too narrow.", "The ground state leaves out spin–orbit coupling, which is strong on Ru, and can change or remove the moments, and with them the order and any gap."]}}